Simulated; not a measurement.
{"formula": "Pd2CuIn", "space_group": "P4/mmm", "property": "optical response and colour of a metal", "method": {"name": "r²SCAN", "program": "dft", "known_error": "In our tests on 21 metals, its reflectance near 633 nm missed the measured one by 4 percentage points in the median, but by 19 to 28 in copper, TiN and AuAl₂, and in an earlier test by 38 in VN."}, "notes": ["The spectrum is that of independent particles, without local fields or spin–orbit coupling. The free electrons' damping isn't calculated, but taken as 0.1 eV. The transitions between bands are smeared by 0.1 eV, and their lifetimes, which would smooth peaks and dips, are left out.", "A reflectance is a flat surface's at normal incidence, and the colour is that of its mirror reflection in daylight. They and ε are means over polarisations. The film is free-standing and has that mean ε, and the sunlight is AM1.5G. The sphere is far smaller than the wavelength, and a value for a range is a mean over photon energy.", "r²SCAN puts the filled d bands of Cu too high, so any transitions from them begin too low, in a true metal by some tenths of an eV.", "The lowest plasmon is taken as the first energy at which ε₁ rises through zero with an ε₂ under 2, or under 5 if that zero is sharp."], "caution": "The crystal's structure or ground state is in some doubt; see the notes after the results.", "structure": {"cell": {"a": 4.063, "c": 3.693}, "sites": [["Pd", "2e", 0, 0.5, 0.5], ["Cu", "1a", 0, 0, 0], ["In", "1c", 0.5, 0.5, 0]], "relaxed_in": "r²SCAN", "starting_structure": "a calculated one from the Open Quantum Materials Database"}, "values": {"unscreened_plasma_energy_of_free_electrons_eV": 5.11, "least_unscreened_plasma_energy_over_polarisations_eV": 4.46, "polarisation_of_plasmon_and_onset": "along c", "lowest_plasmon_eV": null, "interband_onset_eV": null, "reflectance_percent": {"450 nm": 56, "550 nm": 61, "633 nm": 63, "650 nm": 63}, "permittivity_at_633_nm": {"ε1": -7.7, "ε2": 16}, "interband_ε2": {"0.5 eV": 89, "0.75 eV": 84, "1 eV": 40, "1.25 eV": 25, "1.5 eV": 18, "2 eV": 16, "3 eV": 9.1, "5 eV": 5.9}, "plasmonic_quality_−ε1/ε2_at_633_nm": 0.47, "colour_CIELAB": {"L*": 82, "a*": 0, "b*": 4, "C*": 4}, "sunlight_absorbed_by_an_opaque_piece_percent": 33, "daylight_through_a_10_nm_film_percent": 28, "width_of_hyperbolic_range_eV": 0.0, "absorption_of_a_small_sphere_in_water_um2_per_um3": {"400 to 700 nm": 21, "700 to 1350 nm": 4.4}, "mean_interband_ε2_from_800_to_2500_nm": 50}, "ground_state": {"method": "r²SCAN", "program": "dft", "energy_above_hull_meV_per_atom": 16, "magnetic_order": "none"}, "notes_on_the_results": {"notes": ["The free electrons' plasma energy is 5.11 eV (4.5 across c and 6.2 along c). The plasmon is given for light polarised along c, where the crystal conducts best. That polarisation's ε₁ first rises through zero at 9.19 eV, but with an ε₂ of 2.5 that is too damped to count as a plasmon. With such a loss a zero counts only if its width is under a fifth of its energy, and this one's width is 5.98 eV. That polarisation has no plasmon up to 24 eV.", "Up to 8 eV, the mean ε₂ of the transitions between bands has a local peak of 99 at 0.6 eV. For light polarised along c, the ε₂ of the transitions between bands is already over 1 at 0.3 eV, the lowest energy that is looked at, so no onset is given.", "At 633 nm, by axis, ε is −5.0 + 18i across c and −13 + 12i along c. Depending on the polarisation, it reflects 58% across c and 72% along c, a contrast of 14 points.", "Between 0.5 and 5 eV, a small sphere of it in water absorbs with its most prominent peak at 3.81 eV, where its cross-section for each volume is 68 μm² per μm³ and ε is −2.3 + 5.0i for the polarisation that absorbs most. The sphere's plasmon needs ε₁ near −3.5 and a small ε₂.", "From 6.47 eV to 7.51 eV, ε₁ is negative for one polarisation and positive for another, and that is the widest of several such stretches. But to count as hyperbolic it has to be larger in size than ε₂ in both, and no such range is 0.05 eV wide. Within that stretch it comes nearest at 7.00 eV, where ε is 0.42 + 4.3i across c and −0.47 + 3.9i along c.", "The remaining notes are on the crystal's structure and ground state.", "The crystal lies 16 meV per atom above another structure of this formula, one from OQMD in space group I4/mmm."]}, "run_times": {"this_property": ["r²SCAN single point with independent-particle optics (4 atoms, 972 k-points, 66 bands, k·p interpolation between the k-points): 48 s on 4 vCPUs (AMD EPYC)."]}}